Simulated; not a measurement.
{"formula": "Ag3FeBr2F6", "space_group": "C2", "property": "orbital make-up of the electronic states", "method": {"name": "r²SCAN+U (U = 2.5 eV on Fe), with Löwdin's projections of the states", "program": "our DFT code", "known_error": "In our tests on eleven compounds of Cr to Ni, VASP's U, which acts on other orbitals than our DFT code's, gave the d states 1 to 9 points more of the valence edge, in one made the lowest empty state another band's, and moved the d states' centre up by up to 0.4 eV and the anion's p down by up to 0.6 in the five where those were compared, while another choice of orbitals often changes a share by 10 to 60% of itself."}, "notes": ["Our DFT code projects the states on free atoms' orbitals, made orthogonal by Löwdin's method, and our own script averages over energy, so counts and shares are approximate.", "A shell's centre is the mean energy of the middle 80% of its filled states, over all its element's atoms, and its marks are the means around their 10% and 90% points. Its count includes its share of the bonds, so a formally empty shell has one too.", "What a shell has below the lowest energy that is counted, as in the 2s bands of N, O and F, is left out, so its count can be short.", "Energies are from the Fermi level, and states are counted down to −12 eV. A shell may have gaps between its marks, so its centre is a mean and needn't be a level. Weight in a distant band can pull a mark far out, and the centre too.", "The U lowers the filled states of the shell that it acts on and raises the empty ones, so these figures depend on its size.", "Densities of states are of both spins, and are converged to about 5%, except beside narrow peaks and in dips. Those at the Fermi level are averaged over about 0.1 eV, so beside a steep edge they take in its tail.", "The rest of the states lies in shells that aren't named, such as most elements' outer s, or in no orbital, as between the atoms. Most metals' empty p shells aren't projected on, so their neighbours' counts and shares take in part of that weight.", "These states are calculated without spin–orbit coupling, which would split Br 4p.", "The remaining notes are on the crystal's structure and ground state.", "r²SCAN+U can choose the wrong magnetic order, or give one to a crystal that really has none."], "caution": "The crystal's structure or ground state is in some doubt; see the notes after the results.", "structure": {"cell": {"a": 12.791, "b": 6.238, "c": 5.196, "beta": 90.55}, "sites": [["Ag", "2a", 0, 0, 0], ["Ag", "4c", 0.2193, 0.2036, 0.4229], ["Fe", "2b", 0, 0.5146, 0.5], ["Br", "4c", 0.1931, 0.9993, 0.8578], ["F", "4c", 0.0493, 0.2795, 0.2756], ["F", "4c", 0.0493, 0.7292, 0.2737], ["F", "4c", 0.1393, 0.4954, 0.6527]], "relaxed_in": "r²SCAN+U (U = 2.5 eV on Fe)", "starting_structure": "a calculated one from the Alexandria database"}, "values": {"filled_shells": {"Ag 4d": {"electrons_per_atom": 9.6, "centre_eV": -2.49, "lower_mark_eV": -4.4, "upper_mark_eV": -0.9}, "Fe 3d": {"electrons_per_atom": 5.5, "centre_eV": -6.16, "lower_mark_eV": -7.3, "upper_mark_eV": -2.3}, "Br 4p": {"electrons_per_atom": 5.3, "centre_eV": -2.51, "lower_mark_eV": -4.7, "upper_mark_eV": -0.5}, "F 2p": {"electrons_per_atom": 5.7, "centre_eV": -3.4, "lower_mark_eV": -5.3, "upper_mark_eV": -1.5}}, "states_at_the_fermi_level_per_eV_per_atom": 0.36, "mean_states_per_eV_per_atom_in_ranges_from_the_fermi_level": {"−1.5 to 0 eV": 0.74, "−0.3 to 0 eV": 0.51, "0 to 0.3 eV": 0.3, "0 to 1.5 eV": 0.11}, "shares_at_the_fermi_level_percent": {"Ag 4d": 44, "Br 4p": 30, "F 2p": 22, "Fe 3d": 2, "the rest": 2}, "states_at_the_fermi_level_per_eV_per_atom_of_its_element": {"Ag 4d": 0.63, "Fe 3d": 0.092, "Br 4p": 0.64, "F 2p": 0.16}}, "ground_state": {"method": "r²SCAN+U", "program": "our DFT code", "energy_above_hull_meV_per_atom": 58, "magnetic_order": "ferrimagnetic"}, "notes_on_the_results": {"notes": ["Within 1.5 eV of the Fermi level the density of states, per eV and atom and averaged over about 0.1 eV, is highest (1.33) at the lower end of that range. Within 1.5 eV of the Fermi level it is lowest (0.000) at the upper end of that range.", "The remaining notes are on the crystal's structure and ground state.", "The crystal's relaxation moved far from the starting structure.", "The crystal's relaxation began in space group C2/m with 12 atoms in the primitive cell, and didn't keep that symmetry.", "The electrons with a U may settle in several states, and this is the lowest that a search found in this cell.", "The crystal comes out as a metal with its U, which suits insulators: a U favours moments, and an order of charges or orbitals that would open a gap can be missed."]}, "run_times": {"this_property": ["Our DFT code, r²SCAN+U single point with density of states (12 atoms, 7×7×7 k-mesh, 1,872-point k-mesh for the density of states, spin-polarised): 5.1 min on 16 vCPUs (Intel Xeon)."]}}